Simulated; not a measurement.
{"material": "amorphous SiO₂/largely crystalline HfO₂ with an oxide layer of 75% Ba and 25% Nb", "family": "dipole layers between amorphous silica and largely crystalline hafnia", "design": {"dopant": "Nb", "codopant": "Ba", "share": 75}, "added_cations_1e14_per_cm2": {"Ba": 5.44, "Nb": 1.81}, "method": "Learned potentials made this structure. NEP89 quenched the two films, and PET-MAD relaxed them, and then, with every mass set to 25 u, melted the middle of the stack at 5000 K, held it at 3200 K for 4.5 ps, cooled it to 1400 K in 9 ps and then to 100 K, and relaxed it. r²SCAN at 500 eV (PAW, Γ point, dipole correction) then relaxed it for up to 12 steps, towards 0.12 eV/Å. Atoms tagged 0 stayed where the potentials put them, and those tagged 2 moved as one body. The undoped stacks' and crystalline oxides' values were calculated beforehand in the DFT code, with the same PAW files. A threshold shift is the vacuum step of a blank, which is the same stack with a layer of HfO₂, less this stack's.", "check_against_measurements": "This method missed its check: for six elements, differences between mean shifts were 0.32 V off, where 0.25 was allowed and predicting no change gives 0.44. That supports a large change's direction, and not its size. The other quantities are unchecked. No measured shift was compared for Ba. No measured shift was compared for Nb.", "limits": "There is no silicon channel, gate metal or fixed charge, and the layer was put at the interface by hand. The potentials have no explicit long-range electrostatics. PET-MAD's energies favour large dipoles more than r²SCAN's do, so it probably exaggerates differences between layers. The slab's free faces can set its gap. The melt's height is fixed by an assumed volume for each oxide, which the added thickness mostly repeats.", "note": "This is one small glass. Its step scatters from glass to glass by 0.6 to 1.2 V, depending on the layer, so only the mean of many is a prediction. A state's shares are as the DFT code divides it among the atoms, and another division would give other shares.", "zero_of_the_shifts": "The blank only adds HfO₂ to HfO₂, which should shift nothing, yet its vacuum step lies 0.26 ± 0.05 V from that of the stack with no layer, for an unknown cause. So the zero of these shifts is unsure by about that much, and those from the blank were mostly more negative than the measured ones.", "threshold_shift_of_all_cells_V": {"mean": -1.18, "standard_error": 0.075, "cells": 127, "mean_from_the_stack_with_no_layer": -0.92}, "r2SCAN": {"vacuum_step_hafnia_less_silica_eV": -0.047, "slab_gap_eV": 3.362, "highest_filled_state_shares": {"O": 0.96, "Si": 0.0, "Hf": 0.04, "Nb": 0.0, "Ba": 0.0}, "lowest_empty_state_shares": {"O": 0.33, "Si": 0.02, "Hf": 0.01, "Nb": 0.64, "Ba": 0.01}, "threshold_shift_V": -1.453, "largest_force_left_eV_per_angstrom": 0.179, "dopants": {"Ba": {"effective_coordination_number": 5.38, "oxygen_bond_angstrom": 2.668, "share_of_its_oxygens_on_Si": 0.68, "share_of_its_oxygens_on_Hf": 0.32}, "Nb": {"effective_coordination_number": 4.9, "oxygen_bond_angstrom": 1.937, "share_of_its_oxygens_on_Si": 0.44, "share_of_its_oxygens_on_Hf": 0.33}}, "Si_O_Si_bridges": 41, "oxygens_on_one_Si": 14, "O_O_bonds": 0}, "structure_from_the_learned_potentials": {"cell_angstrom": [10.5, 10.5, 30.0], "elements": "O Si O O O O Si O O O Si O O O Si O O Si O Si O Si O O O Si O Si Si O Si Si O O O O Si O O O O O Si O O O O O Si Si Si Si O O O O O O O O Si O O Si Si Si O O Si O Si O O Hf O Hf Hf Hf Hf O Hf O Hf Hf O O Hf O Hf O Hf O Hf O O Hf O O O Hf O Hf O O O O O O O O O O Hf O O O O O O O O O O O Hf Hf Hf O Hf O O Hf O O O O Hf O Hf O Hf O O O O O Nb Ba Ba Ba O O O Ba Ba O O O O O O Nb Ba", "tags": "0101000010011010010001010111010000100011110111101101010110111110100100111122112212211212121122221111122122211221212221111222122111121211122221211111111111111111111", "positions_angstrom": [[2.121, 7.28, 5.384], [7.083, 9.403, 9.677], [10.264, 1.556, 8.119], [9.198, 9.728, 15.088], [2.691, 8.242, 7.873], [8.355, 8.876, 6.938], [4.831, 10.38, 6.267], [0.05, 10.174, 6.158], [8.259, 3.815, 11.953], [6.27, 8.581, 8.506], [0.687, 0.964, 6.895], [1.695, 0.495, 12.055], [1.375, 2.339, 10.077], [10.127, 7.461, 5.755], [0.76, 6.833, 11.521], [0.096, 8.623, 8.171], [5.405, 4.219, 6.534], [5.256, 5.534, 10.343], [1.073, 3.748, 7.724], [0.381, 2.865, 8.878], [3.674, 9.359, 5.689], [9.181, 4.643, 10.821], [3.021, 3.514, 5.86], [7.947, 0.129, 9.265], [0.8, 4.905, 5.4], [5.797, 3.304, 17.254], [10.272, 4.02, 15.883], [6.699, 3.287, 11.787], [0.868, 6.426, 5.967], [6.013, 4.156, 10.658], [1.425, 3.586, 6.148], [3.498, 0.993, 8.49], [4.831, 1.484, 5.793], [4.603, 10.494, 7.86], [5.243, 0.367, 13.149], [6.742, 6.724, 6.776], [9.913, 8.779, 6.708], [4.023, 2.496, 8.092], [3.346, 0.686, 10.052], [10.487, 5.388, 11.446], [8.51, 1.782, 15.255], [8.253, 5.789, 10.189], [6.857, 8.356, 7.02], [3.825, 5.515, 11.111], [1.993, 6.572, 12.564], [9.684, 3.62, 9.662], [8.093, 8.335, 10.442], [1.055, 6.288, 7.586], [3.473, 5.86, 12.712], [7.617, 6.958, 11.183], [1.317, 7.613, 8.476], [8.138, 0.326, 14.659], [0.813, 2.128, 5.745], [0.051, 8.148, 12.028], [2.126, 0.716, 7.638], [3.446, 2.571, 11.812], [5.712, 3.369, 13.117], [6.137, 9.443, 6.024], [7.898, 0.248, 13.002], [1.434, 7.257, 10.04], [2.404, 1.554, 11.111], [6.704, 1.765, 11.318], [5.992, 6.874, 10.873], [5.452, 5.758, 7.147], [6.502, 0.406, 12.154], [3.242, 7.932, 6.356], [4.287, 6.706, 6.54], [6.122, 9.792, 11.002], [4.372, 2.923, 6.549], [5.309, 5.519, 8.754], [4.065, 3.051, 13.231], [7.95, 6.739, 12.695], [4.165, 4.588, 20.798], [9.249, 2.817, 16.858], [2.603, 3.394, 22.595], [4.353, 4.808, 23.081], [7.998, 5.684, 18.66], [9.407, 3.152, 20.541], [4.353, 10.055, 23.094], [6.107, 5.92, 22.801], [6.131, 8.651, 20.487], [9.602, 3.39, 22.599], [0.853, 4.805, 23.081], [2.632, 8.363, 20.497], [5.6, 2.283, 15.996], [2.602, 0.668, 22.798], [9.547, 8.43, 20.425], [4.352, 8.681, 24.566], [2.614, 3.138, 20.459], [7.849, 3.432, 24.554], [4.428, 0.67, 19.245], [6.117, 5.041, 19.22], [9.604, 2.139, 24.183], [2.602, 8.642, 22.611], [4.349, 3.436, 24.552], [0.854, 10.054, 23.094], [1.731, 8.407, 16.483], [2.725, 9.653, 18.799], [7.769, 6.497, 16.948], [0.84, 5.816, 19.467], [4.432, 2.059, 20.763], [7.855, 4.806, 23.084], [0.852, 6.24, 24.612], [7.569, 7.438, 19.77], [4.353, 0.997, 24.611], [6.1, 3.396, 22.597], [6.1, 8.643, 22.611], [0.853, 4.498, 20.98], [7.941, 4.62, 20.975], [0.854, 0.996, 24.613], [0.856, 3.434, 24.552], [2.411, 6.953, 18.966], [2.603, 7.387, 24.19], [4.638, 4.448, 17.19], [7.858, 6.24, 24.615], [9.603, 0.663, 22.803], [6.105, 0.668, 22.801], [0.838, 7.275, 20.875], [9.61, 4.2, 18.766], [4.417, 7.413, 17.391], [1.002, 9.805, 20.913], [9.604, 5.918, 22.797], [9.601, 8.639, 22.61], [4.353, 6.241, 24.61], [6.124, 3.363, 20.455], [7.852, 10.053, 23.096], [6.103, 2.144, 24.182], [9.864, 9.675, 18.929], [4.182, 5.766, 18.878], [7.765, 2.17, 20.222], [7.908, 9.62, 21.05], [2.604, 2.144, 24.18], [5.576, 2.387, 18.598], [2.602, 5.92, 22.796], [9.745, 6.857, 18.942], [4.524, 7.333, 20.272], [0.91, 0.493, 19.145], [7.853, 0.994, 24.616], [9.604, 7.386, 24.19], [0.853, 8.681, 24.566], [6.105, 7.389, 24.192], [0.62, 1.998, 20.438], [7.848, 8.68, 24.568], [4.263, 9.846, 20.948], [4.44, 6.919, 13.33], [7.378, 3.778, 17.196], [4.891, 0.641, 15.227], [9.986, 10.258, 10.562], [0.925, 9.235, 14.198], [7.935, 8.968, 17.303], [2.652, 1.726, 18.92], [3.338, 4.465, 13.574], [0.128, 1.578, 17.588], [7.838, 5.347, 14.703], [3.875, 8.874, 11.906], [5.922, 9.831, 18.913], [3.775, 9.528, 15.07], [6.666, 10.399, 15.324], [4.203, 0.337, 17.049], [2.43, 4.462, 18.853], [3.64, 2.005, 14.398], [3.373, 8.861, 16.962], [2.265, 3.226, 16.511]]}, "structure_after_r2SCAN": {"cell_angstrom": [10.5, 10.5, 30.0], "elements": "O Si O O O O Si O O O Si O O O Si O O Si O Si O Si O O O Si O Si Si O Si Si O O O O Si O O O O O Si O O O O O Si Si Si Si O O O O O O O O Si O O Si Si Si O O Si O Si O O Hf O Hf Hf Hf Hf O Hf O Hf Hf O O Hf O Hf O Hf O Hf O O Hf O O O Hf O Hf O O O O O O O O O O Hf O O O O O O O O O O O Hf Hf Hf O Hf O O Hf O O O O Hf O Hf O Hf O O O O O Nb Ba Ba Ba O O O Ba Ba O O O O O O Nb Ba", "tags": "0101000010011010010001010111010000100011110111101101010110111110100100111122112212211212121122221111122122211221212221111222122111121211122221211111111111111111111", "positions_angstrom": [[2.121, 7.28, 5.384], [7.113, 9.426, 9.64], [10.264, 1.556, 8.119], [9.337, 9.832, 14.875], [2.691, 8.242, 7.873], [8.355, 8.876, 6.938], [4.831, 10.38, 6.267], [0.05, 10.174, 6.158], [8.35, 3.828, 11.962], [6.27, 8.581, 8.506], [0.687, 0.964, 6.895], [1.754, 0.482, 12.058], [1.374, 2.315, 10.068], [10.127, 7.461, 5.755], [0.799, 6.844, 11.504], [0.096, 8.623, 8.171], [5.405, 4.219, 6.534], [5.294, 5.611, 10.335], [1.073, 3.748, 7.724], [0.381, 2.865, 8.878], [3.674, 9.359, 5.689], [9.264, 4.676, 10.871], [3.021, 3.514, 5.86], [7.995, 0.127, 9.192], [0.8, 4.905, 5.4], [6.033, 3.406, 17.051], [10.749, 4.056, 15.754], [6.786, 3.38, 11.782], [0.868, 6.426, 5.967], [6.138, 4.304, 10.678], [1.425, 3.586, 6.148], [3.498, 0.993, 8.49], [4.831, 1.484, 5.793], [4.603, 10.494, 7.86], [5.357, 0.483, 13.047], [6.742, 6.724, 6.776], [9.913, 8.779, 6.708], [4.023, 2.496, 8.092], [3.35, 0.656, 10.041], [10.614, 5.362, 11.466], [8.716, 1.897, 15.052], [8.369, 5.886, 10.31], [6.857, 8.356, 7.02], [3.862, 5.552, 11.1], [2.062, 6.687, 12.548], [9.717, 3.673, 9.66], [8.102, 8.393, 10.467], [1.055, 6.288, 7.586], [3.473, 5.861, 12.68], [7.626, 7.033, 11.251], [1.317, 7.613, 8.476], [8.299, 0.461, 14.479], [0.813, 2.128, 5.745], [0.013, 8.12, 11.978], [2.126, 0.716, 7.638], [3.475, 2.595, 11.719], [5.72, 3.434, 13.052], [6.137, 9.443, 6.024], [8.011, 0.361, 12.821], [1.465, 7.257, 10.027], [2.422, 1.545, 11.09], [6.732, 1.89, 11.206], [6.009, 6.969, 10.825], [5.452, 5.758, 7.147], [6.586, 0.52, 12.022], [3.242, 7.932, 6.356], [4.287, 6.706, 6.54], [6.14, 9.894, 10.916], [4.372, 2.923, 6.549], [5.309, 5.519, 8.754], [4.095, 3.064, 13.137], [7.758, 6.861, 12.796], [4.373, 4.716, 20.607], [9.494, 3.022, 16.612], [2.812, 3.517, 22.388], [4.562, 4.931, 22.874], [8.192, 5.829, 18.493], [9.617, 3.298, 20.324], [4.562, 10.179, 22.888], [6.316, 6.043, 22.594], [6.346, 8.782, 20.297], [9.811, 3.514, 22.392], [1.062, 4.929, 22.874], [2.832, 8.483, 20.303], [5.777, 2.372, 15.808], [2.812, 0.791, 22.592], [9.736, 8.528, 20.242], [4.561, 8.805, 24.36], [2.82, 3.266, 20.273], [8.058, 3.556, 24.347], [4.622, 0.778, 19.062], [6.316, 5.148, 19.035], [9.813, 2.263, 23.976], [2.811, 8.765, 22.404], [4.558, 3.559, 24.345], [1.063, 10.177, 22.888], [1.924, 8.428, 16.34], [2.927, 9.761, 18.608], [7.825, 6.743, 16.873], [1.051, 5.95, 19.233], [4.642, 2.182, 20.565], [8.064, 4.929, 22.878], [1.062, 6.363, 24.405], [7.796, 7.546, 19.657], [4.563, 1.12, 24.404], [6.309, 3.519, 22.39], [6.31, 8.767, 22.404], [1.06, 4.636, 20.756], [8.156, 4.752, 20.759], [1.063, 1.119, 24.406], [1.065, 3.558, 24.345], [2.638, 7.091, 18.749], [2.812, 7.51, 23.984], [4.92, 4.597, 16.918], [8.068, 6.363, 24.408], [9.812, 0.786, 22.597], [6.314, 0.792, 22.594], [1.048, 7.394, 20.653], [9.812, 4.345, 18.543], [4.653, 7.436, 17.091], [1.238, 9.941, 20.719], [9.813, 6.041, 22.59], [9.81, 8.763, 22.403], [4.562, 6.364, 24.404], [6.338, 3.473, 20.261], [8.061, 10.177, 22.89], [6.312, 2.267, 23.975], [10.106, 9.764, 18.759], [4.401, 5.876, 18.699], [7.978, 2.304, 20.006], [8.115, 9.763, 20.829], [2.813, 2.268, 23.974], [5.774, 2.507, 18.389], [2.811, 6.044, 22.589], [9.946, 6.989, 18.728], [4.744, 7.464, 20.033], [1.101, 0.63, 18.976], [8.062, 1.118, 24.41], [9.814, 7.51, 23.984], [1.062, 8.805, 24.36], [6.314, 7.512, 23.985], [0.819, 2.132, 20.26], [8.057, 8.803, 24.361], [4.473, 9.966, 20.743], [4.496, 6.829, 13.389], [7.583, 3.934, 16.964], [5.054, 0.721, 15.11], [9.982, 10.296, 10.628], [1.015, 9.163, 14.121], [8.196, 9.182, 17.176], [2.847, 1.834, 18.748], [3.326, 4.457, 13.51], [0.23, 1.692, 17.453], [6.506, 6.022, 14.863], [4.017, 8.941, 12.037], [6.107, 9.934, 18.692], [3.996, 9.528, 14.936], [6.839, 10.506, 15.157], [4.334, 0.417, 16.882], [2.674, 4.584, 18.66], [3.721, 2.006, 14.298], [3.56, 8.9, 16.818], [2.502, 3.262, 16.391]]}, "run_times": ["melt and quench of 2 cells with the learned potential PET-MAD, 64 runs (163 atoms): 2,901 to 10,385 s each on 4 vCPUs (AMD EPYC, Intel Xeon).", "r²SCAN relaxation, 127 runs (163 atoms): 127 to 1,508 s each on 16 vCPUs (AMD EPYC, Intel Xeon).", "HSE06 single point, 4 runs (163 atoms): 476 to 915 s each on 16 vCPUs (AMD EPYC, Intel Xeon)."]}